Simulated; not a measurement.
{"formula": "La8Ge3PTe4", "space_group": "R-3m", "property": "plasma frequency and Fermi velocity", "method": {"name": "r²SCAN+rVV10", "program": "The DFT code and BoltzTraP2 26.3.1", "known_error": "In our tests on 28 metals, its plasma frequencies missed the measured ones by 13% in the median and were mostly too high, most of all in the magnets Fe and FeSn, at 1.7 and 2.6 times the measured."}, "notes": ["BoltzTraP2 interpolated the bands from 146 irreducible k-points. The sums over the Fermi surface are at 300 K, without spin–orbit coupling. The plasma frequency is Drude's, unscreened. All electrons are taken to have one mean free path λ, which isn't calculated. Correlations that make electrons heavier are left out."], "values": {"plasma_frequency_eV": 2.33, "rms_fermi_velocity_1e5_m_per_s": 5.62, "resistivity_times_mean_free_path_1e-16_ohm_m2": 51.3, "lowest_plasma_frequency_eV": 2.23, "highest_plasma_frequency_eV": 2.37, "resistivity_times_mean_free_path_along_best_axis_1e-16_ohm_m2": 49.8, "resistivity_times_mean_free_path_along_worst_axis_1e-16_ohm_m2": 54.8}, "structure": {"cell": {"a": 8.91, "c": 22.354}, "sites": [["La", "6c", 0, 0, 0.2419], ["La", "18h", 0.1662, 0.8338, 0.5741], ["Ge", "9d", 0.5, 0, 0.5], ["P", "3b", 0, 0, 0.5], ["Te", "3a", 0, 0, 0], ["Te", "9e", 0.5, 0, 0]], "relaxed_in": "r²SCAN+rVV10", "starting_structure": "a calculated one from the Alexandria database"}, "ground_state": {"method": "r²SCAN+rVV10", "program": "dft", "energy_above_hull_meV_per_atom": 0, "magnetic_order": "none"}, "notes_on_the_results": {"notes": ["The plasma frequency is 2.37 eV in the ab plane and 2.23 along c, with a root mean square of 2.33. On their own k-mesh, these sums have 0.21 states per eV and atom at the Fermi level.", "The resistivity times λ is 49.8 × 10⁻¹⁶ Ω m² in the ab plane and 54.8 along c, with a harmonic mean of 51.3."]}, "run_times": {"this_property": ["r²SCAN+rVV10 single point with band energies, 5 runs (16 atoms, 108 k-points): from 16 s (bands at 28 k-points) to 37 s (bands at 320 k-points) on 16 vCPUs (AMD EPYC), summing to 2.2 min.", "BoltzTraP2, band interpolation and Boltzmann transport, 3 runs (16 atoms, 3 bands): from 2 s (49 irreducible k-points) to 3 s (146 irreducible k-points) on 4 vCPUs (AMD EPYC), summing to 8 s.", "Together these used 36 vCPU-minutes."]}}